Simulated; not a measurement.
{"formula": "KAlSnS4", "space_group": "I-4", "property": "band gap", "method": {"name": "HSE06, without phonons or spin–orbit coupling, but for the values that name the coupling", "program": "dft", "known_error": "In our tests on crystals other than halides to which it gave 4 to 6 eV, HSE06 missed 14 measured band gaps by 0.4 eV on average, nearly always too narrow, and 28 edges of absorption by as much, either way."}, "notes": ["The change that spin–orbit coupling makes to the gap is from HSE06 made self-consistent with it.", "Coordinates of k are in the reciprocal axes of the conventional cell."], "structure": {"cell": {"a": 6.724, "c": 8.48}, "sites": [["K", "2a", 0, 0, 0], ["Al", "2c", 0, 0.5, 0.25], ["Sn", "2b", 0, 0, 0.5], ["S", "8g", 0.1783, 0.24, 0.3448]], "relaxed_in": "r²SCAN+rVV10", "starting_structure": "a calculated one from the Alexandria database"}, "values": {"band_gap_eV": 4.03, "gap_type": "indirect", "valence_top_at": "zone-boundary point k = (0, 0, 1)", "conduction_bottom_at": "Γ", "least_direct_gap_eV": 4.07, "least_direct_gap_at": "Γ", "band_gap_with_spin_orbit_eV": 4.02, "least_direct_gap_with_spin_orbit_eV": 4.06}, "ground_state": {"method": "r²SCAN+rVV10", "program": "dft", "energy_above_hull_meV_per_atom": 71, "band_gap_eV": 3.35, "band_gap_with_spin_orbit_eV": 3.35, "magnetic_order": "none"}, "run_times": {"this_property": ["HSE06 single point with band energies, 2 runs (7 atoms, 3×3×3 k-mesh): 8 s (bands at 1 k-point) and 13 s (bands at 7 k-points) on 16 vCPUs (Intel Xeon).", "HSE06+SOC single point with band energies (7 atoms, 3×3×3 k-mesh, bands at 1 k-point): 35 s on 16 vCPUs (Intel Xeon).", "Together these used 15 vCPU-minutes."]}}